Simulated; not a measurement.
{"what": "The least recoil energy that knocks GeCl off a surface, as in sputtering and in the ion step of plasma atomic layer etching", "surface": "Si₀.₅Ge₀.₅(100)-(2×1), with one Cl on each dimer atom", "kick": "It's given to the group GeCl, led by its Ge, 50° from the outward normal, towards one azimuth that was drawn at random from those with no atom straight ahead. All its atoms get the same velocity, whereas a real collision usually hits one. Of a recoil of the Ge alone, only 67% would be the motion of the group as a whole, so its threshold could be quite different.", "series": "Other records change the material, its ending, the modifier, its coverage, the kicked atoms or the angle.", "method": "Born–Oppenheimer molecular dynamics in plane-wave PAW DFT, with r²SCAN in VASP, a cutoff of 400 eV and no dipole correction. It has a shifted 2×2 mesh, Gaussian smearing of 0.08 eV, whose free energy it follows, and the PAW files Cl, Ge, H and Si.", "search": "The kicked atoms are given one common velocity, and the rest start still, at 0 K. Velocity Verlet moves them on VASP's forces, with no thermostat and a time step that keeps each move under about 0.1 Å. As bonds stretch, the electrons are solved again from spin-polarised starts, and a lower state is taken. A trial near the threshold then goes back to about where that state became the lower. The energy that it still gains is added to the outward motion of the kicked atoms and their ligands. A trial ends once the leading atom has turned back, or has come clear, with whatever it carries, by 2.5 Å more than the covalent radii's sum and at least 4 Å, or by 0.8 Å less once it's over the whole slab and pulled by under 0.2 eV/Å. One that does neither in 1.6 ps or 700 steps, or that nears the slab's next image, counts as not leaving. One that is clear counts as leaving if it has energy to spare. That is its kinetic energy along the normal, less the binding that remains and the numerical drift of the total energy, of which a hot molecule, or one with atoms that weren't kicked, is charged only its rise's share. The binding comes from the slab and the fragment calculated apart, each neutral and as it stands. Kicks are tried until one that takes it off and one that doesn't lie within 6%. That assumes that a stronger kick never does less, which can fail where the atom runs into others or can take them with it. Where that seemed likely, a weaker kick was tried too.", "limits": "This is one site and one direction, and counts only the first flight. What leaves is taken to be neutral, and the electrons stay in their lowest state that was found. Their total spin is free to change, which a real flight may be too quick for, and would then cost more. There are no vibrations, which would spread the threshold, and no spin–orbit coupling, which would lower it for a heavy open-shell atom. It isn't the ion energy at which sputtering begins, since an ion passes on only part of its energy, and that has to be turned outwards.", "check_against_measurements": "Three thresholds in r²SCAN were checked against electron-beam damage. A threshold's largest part is the energy to free an atom, which was checked by 24 elements' cohesive energies, without zero-point or spin–orbit terms. In r²SCAN those are a mean of 0.36 eV (6%) off, and the differences between elements 0.51 eV (25%), of which 94% have the right sign. The three thresholds meet the marks that were set beforehand, and those differences miss theirs, of 20%. Neither check has a surface of this sort, so it's unchecked.", "slab": "Cl₈Ge₂₈H₁₆Si₂₈, over 122 Å². The slab was cut from the bulk crystal, with 7 atomic layers and an H-capped back. The lowest 2 layers and their H are held. The alloy is one random arrangement, with each layer half Ge and every dimer Si–Ge, whereas Ge gathers at a real face. Its lattice is r²SCAN+rVV10's, from our DFT code. Its free atoms were relaxed in r²SCAN in VASP, to a largest force of 0.04 eV/Å.", "threshold_in_r²SCAN": {"eV": 7.9, "between_eV": [7.728, 8.153], "found": "where the spare energy vanishes, by interpolation", "the_Ge_leaves_just_above_it_as": "GeCl", "ratio_to_the_frozen_removal_energy": 1.56, "note": "After a kick of 7.728 eV, GeCl comes clear, but too slowly along the normal to get away. It then still has 1.1 eV of sideways motion, and wasn't followed further, so it might bounce off, and a kick under this threshold remove it in the end."}, "the_kicked_atoms": {"about": "In r²SCAN, before the kick. Bonds are judged by distance, up to 1.25 times the covalent radii's sum, but none is counted between a compound's cations, and only one for an H on a non-metal. Bader's charges scatter by about 0.1 e between like atoms, and divide a bond between the host's own atoms unreliably.", "kicked_mass_Da": 108.1, "depth_of_the_Ge_under_the_highest_atom_Å": 2.05, "bonds_to_the_rest_Å": {"Ge–Ge": [2.44, 2.45], "Ge–Si": [2.47]}, "bonds_within_the_group_Å": {"Ge–Cl": [2.17]}, "in_the_way": "Going straight, a kicked Ge would pass 2.55 Å from Cl 73. They're 6.41 Å apart at rest, and their covalent radii sum to 2.22.", "Bader_charges_e": {"the_kicked_Ge": 0.4, "the_whole_group": -0.11, "mean_of_the_atoms_that_hold_it": {"Ge": -0.2, "Si": 0.89}}, "the_slab's_gap_on_these_k_points_eV": 1.51}, "frozen_removal_energy": {"about": "The energy to take the kicked atoms far away with every atom frozen, theirs and the slab's, as single points on the r²SCAN structure. The slab and the free atoms are each neutral, and each the lowest that a few starting spins led to. The other methods start from r²SCAN's electronic states, and only rVV10 has long-range dispersion. Nothing relaxes, so it's more than a desorption energy.", "eV": {"r²SCAN": 5.07, "r²SCAN+rVV10": 5.34, "PBEsol": 5.0, "RPBE": 4.05, "HSE06": 5.11}, "the_methods": "agree that it costs energy", "spread_eV": 1.29, "spread_%_of_r²SCAN's": 25.5, "moments_in_r²SCAN_μB": {"free GeCl": 1, "the slab that is left": 1.0}}, "trials_in_r²SCAN": [{"kick_eV": 6.569, "outcome": "the Ge turned back", "after_fs": 679, "steps_calculated": 181, "highest_rise_of_the_group's_centre_Å": 3.86, "gained_by_changes_of_spin_state_eV": 0.03, "drift_of_the_total_energy_%_of_the_kick": 0.6}, {"kick_eV": 7.728, "outcome": "GeCl comes clear, but would fall back", "after_fs": 503, "steps_calculated": 137, "highest_rise_of_the_group's_centre_Å": 5.72, "kinetic_energy_along_the_normal_eV": 0.16, "binding_that_remains_eV": 0.18, "spare_eV": -0.06, "gained_by_changes_of_spin_state_eV": 0.04, "drift_of_the_total_energy_%_of_the_kick": 1.0}, {"kick_eV": 8.153, "outcome": "GeCl leaves", "after_fs": 441, "steps_calculated": 124, "highest_rise_of_the_group's_centre_Å": 5.81, "kinetic_energy_along_the_normal_eV": 0.35, "binding_that_remains_eV": 0.21, "spare_eV": 0.09, "gained_by_changes_of_spin_state_eV": 0.03, "drift_of_the_total_energy_%_of_the_kick": 1.0}, {"kick_eV": 8.602, "outcome": "GeCl leaves", "after_fs": 413, "steps_calculated": 122, "highest_rise_of_the_group's_centre_Å": 5.83, "kinetic_energy_along_the_normal_eV": 0.42, "binding_that_remains_eV": 0.15, "spare_eV": 0.23, "gained_by_changes_of_spin_state_eV": 0.03, "drift_of_the_total_energy_%_of_the_kick": 0.9}, {"kick_eV": 10.12, "outcome": "GeCl comes clear, but would fall back", "after_fs": 418, "steps_calculated": 137, "highest_rise_of_the_group's_centre_Å": 5.91, "kinetic_energy_along_the_normal_eV": 0.03, "binding_that_remains_eV": 0.16, "spare_eV": -0.18, "gained_by_changes_of_spin_state_eV": 0.03, "drift_of_the_total_energy_%_of_the_kick": 1.1}, {"kick_eV": 10.68, "outcome": "GeCl₂ leaves", "after_fs": 374, "steps_calculated": 136, "highest_rise_of_the_group's_centre_Å": 5.76, "kinetic_energy_along_the_normal_eV": 0.42, "binding_that_remains_eV": 0.05, "spare_eV": 0.32, "gained_by_changes_of_spin_state_eV": 0.04, "drift_of_the_total_energy_%_of_the_kick": 1.0}, {"kick_eV": 11.51, "outcome": "GeCl₂ leaves", "after_fs": 310, "steps_calculated": 123, "highest_rise_of_the_group's_centre_Å": 5.74, "drift_of_the_total_energy_%_of_the_kick": 0.8}], "the_slowest_flight_that_left": {"about": "In r²SCAN, after the kick of 8.153 eV. The rise, the kinetic energy and the pull are along the normal, for the centre of mass of the kicked atoms with any ligands that hung on them, less any that have broken away. Their moment is that within the PAW spheres, which hold only part of it.", "columns": ["fs", "rise_Å", "kinetic_energy_eV", "the_cell's_potential_energy_eV", "pull_back_eV_per_Å", "moment_μB"], "rows": [[22.01, 0.52, 2.75, 1.59, 2.12, 0.0], [48.74, 1.04, 1.56, 3.81, 1.69, 0.0], [77.84, 1.5, 1.3, 4.61, 0.3, 0.14], [111.41, 2.0, 1.23, 4.76, 0.07, 0.13], [149.15, 2.55, 1.16, 4.8, 0.09, 0.09], [180.83, 3.01, 1.17, 5.07, -0.03, 0.06], [216.6, 3.52, 1.12, 5.0, 0.16, 0.15], [254.24, 4.04, 0.94, 5.18, 0.59, 0.2], [293.99, 4.51, 0.66, 5.27, 0.55, 0.2], [345.49, 5.01, 0.44, 5.48, 0.24, 0.28], [405.11, 5.52, 0.39, 5.37, 0.1, 0.36]], "hardest_pull_eV_per_Å": 2.49, "at_a_rise_of_Å": 0.79, "as_GeCl_comes_clear": {"angle_from_the_normal_deg": 64, "kinetic_energy_of_its_sideways_motion_eV": 1.5, "kinetic_energy_of_its_rotation_and_vibration_eV": 0.06, "kinetic_energy_of_the_slab_eV": 0.93, "largest_move_of_an_atom_of_the_slab_Å": 1.12}}, "tests_of_the_method": {"The frozen removal energy in r²SCAN on a Γ-centred 3×3 mesh": {"eV": 5.07, "difference_eV": 0.0, "difference_%": 0.0}}, "structure": {"about": "In Å, with atoms counted from 0.", "cell": [[11.067, 0.0, 0.0], [0.0, 11.067, 0.0], [0.0, 0.0, 25.2]], "symbols": ["Si", "Si", "Ge", "Si", "Ge", "Si", "Ge", "Ge", "Ge", "Si", "Ge", "Si", "Si", "Si", "Ge", "Ge", "Si", "Ge", "Ge", "Si", "Ge", "Si", "Si", "Ge", "Si", "Ge", "Si", "Ge", "Si", "Ge", "Ge", "Si", "Ge", "Si", "Si", "Ge", "Si", "Ge", "Ge", "Si", "Ge", "Si", "Si", "Ge", "Ge", "Ge", "Si", "Si", "Si", "Ge", "Si", "Ge", "Si", "Ge", "Si", "Ge", "H", "H", "H", "H", "H", "H", "H", "H", "H", "H", "H", "H", "H", "H", "H", "H", "Cl", "Cl", "Cl", "Cl", "Cl", "Cl", "Cl", "Cl"], "positions": [[8.3, 5.533, 2.954], [0.0, 8.3, 2.954], [8.3, 0.0, 2.954], [0.0, 2.767, 2.954], [2.767, 5.533, 2.954], [5.533, 8.3, 2.954], [2.767, 0.0, 2.954], [5.533, 2.767, 2.954], [9.683, 4.15, 4.337], [1.383, 6.917, 4.337], [9.683, 9.683, 4.337], [1.383, 1.383, 4.337], [4.15, 4.15, 4.337], [6.917, 6.917, 4.337], [4.15, 9.683, 4.337], [6.917, 1.383, 4.337], [0.048, 5.514, 5.697], [2.753, 8.28, 5.735], [0.002, 0.044, 5.757], [2.724, 2.806, 5.667], [5.536, 5.533, 5.717], [8.258, 8.3, 5.681], [5.546, 11.048, 5.709], [8.331, 2.743, 5.78], [1.365, 4.125, 7.12], [4.163, 6.923, 7.209], [1.401, 9.703, 7.06], [4.114, 1.383, 6.987], [6.938, 4.165, 7.062], [9.659, 6.897, 6.987], [6.904, 9.665, 7.156], [9.715, 1.402, 7.216], [2.729, 5.492, 8.589], [5.537, 8.306, 8.631], [2.768, 11.055, 8.376], [5.537, 2.774, 8.367], [8.278, 5.54, 8.375], [11.054, 8.321, 8.365], [8.338, 11.06, 8.613], [0.035, 2.765, 8.564], [4.219, 4.099, 9.932], [6.969, 6.846, 9.847], [4.104, 9.768, 9.846], [6.834, 1.415, 9.926], [9.654, 4.227, 9.862], [1.295, 6.963, 9.918], [9.774, 9.629, 9.896], [1.434, 1.296, 9.824], [6.038, 5.096, 11.123], [8.815, 7.779, 11.086], [5.014, 0.444, 11.127], [7.759, 3.326, 11.128], [10.549, 6.035, 11.148], [2.246, 8.88, 11.09], [0.48, 10.609, 11.078], [3.271, 2.182, 11.109], [7.489, 4.716, 2.039], [9.122, 6.337, 2.039], [0.82, 9.111, 2.042], [10.248, 7.492, 2.04], [7.464, 10.232, 2.009], [9.13, 0.837, 2.006], [10.255, 1.961, 2.027], [0.814, 3.578, 2.035], [3.593, 6.368, 2.0], [1.926, 4.693, 2.019], [6.348, 9.117, 2.04], [4.722, 7.494, 2.027], [1.931, 10.231, 2.012], [3.596, 0.844, 2.008], [6.37, 3.603, 2.013], [4.704, 1.918, 2.013], [5.554, 5.623, 13.038], [8.259, 8.315, 13.113], [5.497, 11.002, 13.046], [8.271, 2.845, 13.179], [11.012, 5.539, 13.074], [2.754, 8.396, 13.142], [11.05, 0.068, 12.993], [2.718, 2.684, 13.144]], "held_atoms": [0, 1, 2, 3, 4, 5, 6, 7, 8, 9, 10, 11, 12, 13, 14, 15, 56, 57, 58, 59, 60, 61, 62, 63, 64, 65, 66, 67, 68, 69, 70, 71], "kicked_atoms": [51, 75], "direction_of_the_kick": [0.186, -0.743, 0.643], "moves_of_over_0.2_Å_by_the_end_of_the_trial_at_8.153_eV": {"Ge 43": [0.27, 0.28, 0.04], "Si 48": [-0.78, 0.8, 0.07], "Si 50": [0.25, 0.07, -0.04], "Ge 51": [1.12, -7.16, 5.95], "Cl 72": [0.22, -0.36, 0.05], "Cl 73": [-0.06, -0.37, 0.16], "Cl 74": [0.31, -0.02, -0.07], "Cl 75": [0.82, -8.1, 5.52], "Cl 76": [-0.29, -0.37, 0.03], "Cl 77": [0.34, -0.43, -0.15], "Cl 79": [0.31, -0.03, 0.08]}}, "run_times": ["r²SCAN relaxation in VASP (80 atoms): 343 s on 32 vCPUs (AMD EPYC).", "single point in VASP (r²SCAN), 10 runs (77 to 80 atoms): 155 to 3,953 s each on 32 vCPUs (AMD EPYC, Intel Xeon).", "single points of a free atom or molecule in VASP, in several spin states (r²SCAN), 7 runs (2 to 3 atoms): 44 to 65 s each on 16 vCPUs (AMD EPYC, Intel Xeon).", "a leg of a r²SCAN trajectory in VASP, 29 runs (80 atoms): 524 to 5,354 s each on 32 vCPUs (AMD EPYC, Intel Xeon).", "single points in VASP (r²SCAN, r²SCAN+rVV10, PBEsol, RPBE), 2 runs (78 to 80 atoms): 172 to 485 s each on 32 vCPUs (AMD EPYC).", "single points of a free atom or molecule in VASP, in several spin states (r²SCAN, r²SCAN+rVV10, PBEsol, RPBE) (2 atoms): 132 s on 16 vCPUs (AMD EPYC).", "r²SCAN single point in VASP, with Bader's charges by critic2 (80 atoms): 169 s on 32 vCPUs (AMD EPYC).", "single points in VASP (r²SCAN, HSE06), 2 runs (78 to 80 atoms): 999 to 1,755 s each on 32 vCPUs (AMD EPYC).", "single points of a free atom or molecule in VASP, in several spin states (r²SCAN, HSE06) (2 atoms): 117 s on 16 vCPUs (AMD EPYC)."]}